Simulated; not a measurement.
{"formula": "Ba4In2O7", "space_group": "Cmcm", "property": "point defect", "of": {"defect": "In vacancy", "site_is_one_of": [["In", "4c", 0, 0.611, 0.25], ["In", "4c", 0, 0.8754, 0.25]]}, "method": {"name": "r²SCAN+rVV10 supercell at one k-point, searched from several starting structures in PBEsol, corrected for its size, and set against HSE06's band edges", "program": "VASP 6.6.1, with our DFT code for the band edges and the permittivity, and pydefect 0.10.1 for the correction"}, "notes": ["Charges from +1 to −3 were calculated, in a supercell of 104 atoms whose images lie 11.8 Å apart. There, at one mean-value k-point, away from Γ, VASP relaxed 32 defect structures with PBEsol, and then, with r²SCAN+rVV10, the best at each charge that the defect held. A relaxation stops, often at its first step in the second functional, once it is predicted to gain under 4 meV more in the first or 8 meV in the second, and that gain is counted. One that runs out of steps may have up to 50 meV left. The size correction (after Kumagai and Oba) uses a static permittivity taken as 12 to 124 by axis. In our DFT code's perturbation theory with r²SCAN a polar vibration is imaginary, at 50i cm⁻¹, so the crystal has no static permittivity of its own, and that vibration is taken as real and very soft.", "Only the nearest neighbours are listed, so longer bonds may be left out.", "The remaining notes are on the crystal's structure and ground state.", "The gap of an oxide of Zn, Cd, In or tetravalent Sn in r²SCAN+rVV10 is often half the real one."], "caution": "Some of these results are doubtful; see the notes after them.", "values": {"stable_charges": null, "transition_levels": null, "formation_energy_with_fermi_level_at_valence_band_top_eV": null, "formation_energy_with_fermi_level_in_mid_gap_eV": null}, "structure": {"cell": {"a": 5.9, "b": 27.827, "c": 5.913}, "sites": [["Ba", "4c", 0, 0.0483, 0.25], ["Ba", "4c", 0, 0.1857, 0.25], ["Ba", "4c", 0, 0.3135, 0.25], ["Ba", "4c", 0, 0.4473, 0.25], ["In", "4c", 0, 0.611, 0.25], ["In", "4c", 0, 0.8754, 0.25], ["O", "4c", 0, 0.5369, 0.25], ["O", "4c", 0, 0.7941, 0.25], ["O", "4c", 0, 0.9545, 0.25], ["O", "16h", 0.2429, 0.3714, 0.5068]], "relaxed_in": "r²SCAN+rVV10", "starting_structure": "a calculated one from the Alexandria database"}, "ground_state": {"method": "r²SCAN+rVV10", "program": "our DFT code", "energy_above_hull_meV_per_atom": 89, "magnetic_order": "none"}, "notes_on_the_results": {"notes": ["By its imaginary polar vibration the perfect crystal would distort at 0 K, and these numbers are for the undistorted form.", "The band edges are HSE06's, by our DFT code, 2.9 eV apart. Aligned by the mean electrostatic potential, HSE06's valence-band top lies 0.63 eV below r²SCAN+rVV10's, and its conduction-band bottom 0.27 eV above r²SCAN+rVV10's, whose gap is 1.98 eV with the supercell's settings. Unless it is said below, a deep level stays put while those edges move, so its depth changes by that edge's shift.", "The defect's levels aren't settled, since at a charge of 0, −1 and −2 the whole cell rearranged. Started from the same rearrangement, the perfect supercell falls by 0.44 eV in PBEsol, so at the search's rough settings the crystal itself isn't stable.", "The study goes on without counting those runs of the defect, so none of the numbers below is settled. That leaves no calculated state at a charge of −2, though one there may be stable. It may lie far lower, so any formation energy below may be far too high, and any charge beyond those that were calculated is a guess. Started from the distortion around one of the defect's states, the perfect supercell falls by 0.43 eV in PBEsol, and each state's energy may hold a gain of that kind. As the Fermi level rises through the gap, the defect's charge goes from +1 to −3. (+1/−3) isn't settled: at a charge of −2, a state that holds its hole may be missing. The charge of +1 may not be stable at all, since the state at a charge of −2 may lie lower.", "At a charge of −3, its 5 nearest O (at first 2.06 to 2.09 Å away) move about 0.1 Å outwards. At a charge of +1, one O atom nearby moves 1.7 Å towards the site, and then has 2 O at 1.45 to 1.50 Å, while one other O atom moves 0.9 Å towards the site.", "Formation energy, not settled: 1.58 eV with the Fermi level in mid-gap (2.45 eV at the valence-band top and −2.74 eV at the conduction-band bottom), under the conditions of growth that favour the defect most, with a chemical potential, counted from the element at 0 K, of −3.50 eV for In, in equilibrium with O₂ gas at 1000 K and 1 bar, solid BaO from the Materials Project and solid Ba₃In₂O₆ from the Materials Project. Under the conditions that favour it least, it costs 3.43 eV more. Where the energy is below zero, the defect would form until it had moved the Fermi level. These energies put the crystal 89 meV per atom above its competing phases of other formulas, so it is taken as level with them, which narrows the chemical potentials' range or fixes them.", "At a charge of +1 the defect can capture an electron from the conduction-band bottom, which frees 1.93 eV. Its luminescence isn't settled, since with the atoms held the charge of 0 didn't stay on the defect, so these numbers are only for information. The atoms then rearrange, by 20.2 amu^½ Å in mass-weighted distance, and give 2.16 eV to phonons, which is more than that, so it gives off no light. Of that relaxation, 0.27 eV is the correction for the cell's size, mostly for the ions' polarisation beyond it. The motion and its forces are only those within the cell. An atom moves by 1.5 Å or more, so that distance is too long if a like site lies nearer. By the forces that set off that motion, the phonons' mean energy is 9 meV, and so the Huang–Rhys factor is 254. The two states' parabolas cross 0.01 eV up, which is the classical barrier to capture without light. Any error in HSE06's gap passes into these energies. This capture is at the level (+1/0), 0.96 eV above the valence-band top and 1.93 eV below the conduction-band bottom. That isn't among the levels above, since the state at a charge of 0 misses being stable by 0.09 eV where it comes nearest. In that state, with one unpaired electron and 77% of the atoms' spin on two O, its 5 nearest O (at first 2.06 to 2.09 Å away) move by up to 0.2 Å outwards and 0.3 Å inwards, and two O have formed a bond of 1.36 Å.", "At a charge of +1, 0, −1 and −2 at least one starting structure didn't settle, or rearranged the whole cell, and is left out. It didn't settle on every site, so a lower one may have been missed. At a charge of −1 or above, the vacancy's holes can bond the anions around it in many ways. So further starting structures brought those anions together, or moved one towards the empty site. The most promising new structures, if any, were also relaxed in r²SCAN+rVV10, and count where it finds them clearly lower. A still lower one isn't ruled out. Not every starting structure settled in the search for a distortion that traps a hole at a charge of −3, so a lower state at a charge of −2 may have been missed.", "These further numbers aren't settled. States at a charge of 0, −1 and −2 aren't counted, since the whole cell rearranged. If they are counted, then by r²SCAN+rVV10's own states, at +1, 0, −1, −2 and −3, (+1/−1) lies 0.60 eV above the valence-band top, the metastable (−2/−3) lies 0.76 eV above the valence-band top, (−1/−3) lies 1.13 eV above the valence-band top, the uncounted state at a charge of 0 misses being stable by 0.14 eV and the uncounted state at a charge of −2 misses being stable by 0.37 eV. A rearranged cell's energy may include the 0.44 eV that the perfect supercell gains too. At a charge of −2 the search for a trapped hole found one that is bound by 0.87 eV, but without the hole that structure relaxes in PBEsol to 0.47 eV below the counted one at −3. The distortion that traps the hole costs 0.89 eV, so that its light would peak at 1.12 eV.", "The remaining notes are on the crystal's structure and ground state.", "Learned potentials relaxed some other structures of this formula and put them higher, and DFT didn't calculate them, so one may still be lower."], "on_the_method": {"known_error": "This sort of defect wasn't checked systematically, but donors' levels deeper than 0.1 eV were 0.4 eV from measured ones on average, and anion vacancies' 0.6 eV; formation energies were 0.5 eV off for Schottky and Frenkel pairs, nearly all in halides, and a like calculation of neutral oxygen vacancies was 0.8 eV off."}}, "run_times": {"this_property": ["Our DFT code, r²SCAN single point (26 atoms, 20 k-points): 11 s on 4 vCPUs (Intel Xeon 6975P-C).", "Our DFT code, r²SCAN single point (26 atoms, 80 k-points): 13 s on 16 vCPUs (AMD EPYC).", "Our DFT code, r²SCAN single point with band energies (26 atoms, 20 k-points, bands at 40 k-points): 10 s on 16 vCPUs (AMD EPYC).", "Our DFT code, r²SCAN single point with band energies (26 atoms, 20 k-points, bands at 18 k-points): 19 s on 4 vCPUs (Intel Xeon 6975P-C).", "Our DFT code, HSE06 single point with band energies (26 atoms, 36 k-points, bands at 2 k-points): 2.8 min on 32 vCPUs (AMD EPYC).", "Our DFT code, r²SCAN single point with band energies (26 atoms, 60 k-points, bands at 4 k-points): 41 s on 4 vCPUs (Intel Xeon 6975P-C).", "Our DFT code, r²SCAN DFPT Γ-point phonons, permittivity and Born charges with their ground state (26 atoms, 30 k-points, further k-points of its own for the field's response): 7.0 min on 4 vCPUs (Intel Xeon 6975P-C).", "pydefect, finite-size charge corrections, 43 runs: 3 to 22 s each on 4 vCPUs, summing to 3.5 min.", "Its runs, timed or not, include those on the perfect crystal, and any on an element, but not those behind its hull of competing phases."]}}